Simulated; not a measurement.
{"series": "Core levels of the products of the adsorption of the hydrides of Ge, As, Se and Br on bare wurtzite ZnO(10-10)", "what_changes": "the element", "about": "These values are gathered from the members' own records, and the series may have further members that aren't given here. A pair of members is compared in the methods that have both. The methods disagree on it if two put it in opposite orders, each by more than any stated margin, and it's otherwise too close to tell if one is within that margin. Signs are counted likewise. A percentage is null where the mean size is within the margin. Agreement between methods doesn't show that they're right.", "quantities": [{"quantity": "shift of the named atom's line from the free molecule's, in eV", "methods_and_checks": ["Plane-wave PAW DFT in VASP 6.6.1, as the difference of total energies with and without a core hole, corrected on a surface for the hole's periodic images. Each functional takes the same structure, which r²SCAN+rVV10 in our DFT code relaxed, mostly from a learned potential's proposal. Each element's binding energies are tied to one measured line, so the functionals' agreement on their size shows little, and it's their changes between members that test them. The runs have a frozen core, and on our test molecules r²SCAN's 2p shifts of Al, Si, P and S were on average 6 to 7% larger than all-electron PySCF's, by up to 0.6 eV, and some metals' were off by as large a share or more. A small shift whose initial- and final-state parts nearly cancel can be off by a larger one. A member with unlike atoms of an element gives the sort that its note names. Unless the quantity names an element, that atom can be of another element from one member to the next, as the one that binds comes first. Outside metals each face has its own zero, its vacuum level, so a change of binding energy between faces includes that of their potentials, and spectra wouldn't show it as it stands. Members can differ in their site and coverage, and their own records have the known errors."], "members": [{"member": "GeH4", "note": "3d5/2 of Ge in GeH3, bonded to 3 H, and to O of the surface; counted from free GeH4's Ge bonded to 4 H; its sort is unchecked against measurements", "r²SCAN": -0.34, "HSE06": -0.24, "PBEsol": -0.46}, {"member": "HBr", "note": "3d5/2 of Br, bonded to 2 Zn of the surface; counted from free HBr's Br bonded to H; its sort is unchecked against measurements", "r²SCAN": -3.21, "HSE06": -3.21, "PBEsol": -3.17}], "agreement": {"margin": 0.1, "all methods": {"on_each_member's_sign": {"agree": 2, "disagree": 0}, "on_each_pair's_order": {"agree": 1, "disagree": 0}}, "HSE06 against r²SCAN": {"on_each_member's_sign": {"agree": 2, "disagree": 0}, "on_each_pair's_order": {"agree": 1, "disagree": 0}, "mean_difference": 0.05, "mean_absolute_difference_as_percent_of_the_mean_size": 2.8, "mean_absolute_difference_in_changes_between_members_as_percent_of_their_mean_size": 3.5}, "PBEsol against r²SCAN": {"on_each_member's_sign": {"agree": 2, "disagree": 0}, "on_each_pair's_order": {"agree": 1, "disagree": 0}, "mean_difference": -0.04, "mean_absolute_difference_as_percent_of_the_mean_size": 4.5, "mean_absolute_difference_in_changes_between_members_as_percent_of_their_mean_size": 5.6}}}, {"quantity": "shift from the substrate's own line, of a surface atom that the species has changed, in eV", "methods_and_checks": ["Plane-wave PAW DFT in VASP 6.6.1, as the difference of total energies with and without a core hole, corrected on a surface for the hole's periodic images. Each functional takes the same structure, which r²SCAN+rVV10 in our DFT code relaxed, mostly from a learned potential's proposal. Each element's binding energies are tied to one measured line, so the functionals' agreement on their size shows little, and it's their changes between members that test them. The runs have a frozen core, and on our test molecules r²SCAN's 2p shifts of Al, Si, P and S were on average 6 to 7% larger than all-electron PySCF's, by up to 0.6 eV, and some metals' were off by as large a share or more. A small shift whose initial- and final-state parts nearly cancel can be off by a larger one. A member with unlike atoms of an element gives the sort that its note names. Unless the quantity names an element, that atom can be of another element from one member to the next, as the one that binds comes first. Outside metals each face has its own zero, its vacuum level, so a change of binding energy between faces includes that of their potentials, and spectra wouldn't show it as it stands. Members can differ in their site and coverage, and their own records have the known errors."], "members": [{"member": "GeH4", "note": "1s of surface O bonded to 3 Zn, and to Ge of the species; its sort is unchecked against measurements", "r²SCAN": 0.88, "HSE06": 0.91, "PBEsol": 0.83}, {"member": "HBr", "note": "2p3/2 of surface Zn bonded to 3 O, and to Br of the species; the mean of 1 at 0.33 and 1 at 0.88 in r²SCAN; its sort is unchecked against measurements", "r²SCAN": 0.61, "HSE06": 0.62, "PBEsol": 0.58}], "agreement": {"margin": 0.1, "all methods": {"on_each_member's_sign": {"agree": 2, "disagree": 0}, "on_each_pair's_order": {"agree": 1, "disagree": 0}}, "HSE06 against r²SCAN": {"on_each_member's_sign": {"agree": 2, "disagree": 0}, "on_each_pair's_order": {"agree": 1, "disagree": 0}, "mean_difference": 0.02, "mean_absolute_difference_as_percent_of_the_mean_size": 2.7, "mean_absolute_difference_in_changes_between_members_as_percent_of_their_mean_size": 7.4}, "PBEsol against r²SCAN": {"on_each_member's_sign": {"agree": 2, "disagree": 0}, "on_each_pair's_order": {"agree": 1, "disagree": 0}, "mean_difference": -0.04, "mean_absolute_difference_as_percent_of_the_mean_size": 5.4, "mean_absolute_difference_in_changes_between_members_as_percent_of_their_mean_size": 7.4}}}]}